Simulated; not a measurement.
{"fragment": "cyclo[CCH(O)CH2CH2CCHCHCH]", "formula": "C8H8O", "face": "Rh(211)", "about": "Part of a network of reactions for the thermal atomic layer deposition of Rh on itself. The slab was cut from the crystal at rev-vdW-DF2's lattice (a = 3.811 Å), and is 8.4 Å thick, with its lowest 50% of atoms held. It has (111) terraces three atoms wide, between (100) steps. In rev-vdW-DF2's tests of this slab with Cl, CO and an adatom, a finer k-mesh than the energies' moved an energy of adsorption by up to 0.02 eV (1.3%), a wider cell (where the site was the same) by 0.006 eV (0.4%), and more held layers by 0.03 eV (1.7%), where the percentages are of those energies' mean size. The clean slab has no moment in rev-vdW-DF2, but r²SCAN+rVV10 has a magnetic state that is 2 meV an atom lower, which isn't used.", "method": "Plane-wave PAW DFT. rev-vdW-DF2 made the structures and vibrations, from starts that learned potentials proposed, and r²SCAN+rVV10, optB88-vdW and RPBE are single points on those structures. optB88-vdW is close kin to rev-vdW-DF2, so their agreement shows little, and RPBE has no dispersion, so it binds large fragments too weakly. A star marks what is adsorbed. Each fragment is alone in its cell on a clean face, where a film that grows is crowded and rough. Energies are electronic, with no zero-point energy unless they say so. The slab is Rh72, with its lowest 36 atoms held, in a cell of 1.07 nm² by 25 Å, with a dipole correction. Its k-mesh is 2×2 shifted for structures and 3×3 for energies, which are extrapolated from a Gaussian smearing of 0.2 eV. Each energy had a search for lower electronic states. rev-vdW-DF2's also tested for a magnet, and the other methods have spin only where it found one. Free molecules and solids were relaxed in rev-vdW-DF2 too, in cells and meshes of their own, and each method has one cutoff for them and the slab. Atoms count as bonded within 1.22 times the sum of their covalent radii plus 0.1 Å, and hollows of different stacking aren't told apart. Wavenumbers are with the slab held still, so by the reduced mass the stretch of a bond to one of its atoms is too low, by up to about half where that atom is much the lighter.", "search": "The learned potential PET-MAD relaxed 112 starts, which were made by docking it at random sites. It then tried 96 changes to the lowest. Another learned potential relaxed 144 more starts. DFT relaxed 5 of the proposed structures.", "known_errors": ["Against 9 binding energies of H, O and small molecules on Ru, Rh and Ir, derived from measurements, the mean absolute error was 0.33 eV (29% of the mean size) in rev-vdW-DF2, 0.49 (43%) in r²SCAN+rVV10, 0.33 (29%) in optB88-vdW and 0.29 (25%) in RPBE. In rev-vdW-DF2, all of them were too strong. RPBE's error is mostly that of NH₃ and two alkanes, which it binds too weakly or not at all. In rev-vdW-DF2, 7 differences between them of over 0.2 eV (0.61 on average) were 25% off, and 100% had the right sign. So rev-vdW-DF2 missed our pass mark (0.2 eV and 25%, with differences under 50% off and 85% right in sign). Trends between faces are barely tested. No measured case had a halogen, a precursor or a large ligand, or was on Mo or a compound.", "A random 75 early fragments were searched again, about three times as hard and from another seed. In rev-vdW-DF2 that found a state over 0.1 eV lower (3% of a mean formation energy) in 6 of them, by at most 0.8 eV. The larger ones among them had had about 50 to 65 starts on PET-MAD, where later ones have 112."], "first_starts_that_became_something_else_on_PET-MAD": {"[O][CH]1[CH2][CH2][C]2[CH][CH][CH][C]21*": 16, "cyclo[C(O)CCHCHCHCCH2CH2]* + H*": 10, "[C]1[CH][CH][CH][C]2[O][CH]2[CH2][CH2]1*": 5, "cyclo[CCCH(O)CH2CH2CCHCH]* + H*": 4, "others": 27}, "formation_energy_eV": {"reaction": "H2O(g) + 8 CH4(g) → cyclo[CCH(O)CH2CH2CCHCHCH]* + 13 H2(g)", "rev-vdW-DF2": 6.8, "r²SCAN+rVV10": 7.53, "optB88-vdW": 6.9, "RPBE": 10.43, "range": "3.63 eV, 46% of their mean size (0.73 eV without RPBE)", "signs": "agree"}, "in_rev-vdW-DF2": {"bonded": "O to 2 Rh; C to 2 Rh (×2); C to 1 Rh (×3)", "bonds_to_the_slab_Å": {"O1–Rh(s)": [2.07, 2.08], "C4–Rh(s)": [2.06, 2.07], "C5–Rh(s)": [2.1], "C7–Rh(s)": [2.34], "C9–Rh(s)": [2.13], "C11–Rh(s)": [2.06, 2.07]}, "own_bonds_Å": {"O1–C2": 1.44, "C2–C4": 1.54, "C4–C5": 1.49, "C5–C7": 1.46, "C7–C9": 1.43, "C9–C11": 1.47, "C11–C12": 1.53, "C2–C15": 1.53, "C12–C15": 1.54}, "bader_charge_e": -0.84, "bader_charges_e": {"O1": -0.93, "C2": 0.47, "C4": -0.19, "C5": -0.08, "C7": -0.08, "C9": -0.1, "C11": -0.19, "C12": 0.04, "C15": 0.03}, "work_function_eV": {"clean": 5.15, "with_it": 4.36}, "d_band_centre_of_the_bonded_atoms_when_clean_eV": -1.71, "largest_move_of_a_slab_atom_Å": 0.2, "wavenumbers_cm-1": "128 152 181 209 220 303 311 349 372 395 404 461 507 531 564 586 606 738 775 801 826 837 883 903 910 916 972 1008 1018 1061 1089 1122 1169 1172 1254 1262 1272 1283 1302 1313 1349 1393 1414 2839 2866 2895 2936 2956 2958 2975 3051", "poses_and_their_eV_above_it_on_the_structures_mesh": [["O to 2 Rh; C to 2 Rh (×2); C to 1 Rh (×3)", 0.0], ["O to 2 Rh; C to 2 Rh (×2); C to 1 Rh (×3)", 0.24], ["O to 2 Rh; C to 2 Rh (×2); C to 1 Rh (×2)", 0.31], ["O to 1 Rh; C to 2 Rh (×3); C to 1 Rh (×2); H to 1 Rh", 0.61], ["O to 1 Rh; C to 2 Rh (×2); C to 1 Rh (×3)", 0.64]], "structure_Å": "O1 0.00 0.00 1.39; C2 0.97 1.02 1.72; H3 1.45 0.66 2.65; C4 2.09 1.17 0.67; C5 3.48 1.01 1.18; H6 3.73 0.04 1.62; C7 4.16 2.16 1.79; H8 5.03 1.93 2.42; C9 3.59 3.47 1.85; H10 3.98 4.14 2.63; C11 2.25 3.74 1.32; C12 1.09 3.56 2.30; H13 0.42 4.44 2.27; H14 1.50 3.50 3.32; C15 0.22 2.32 2.01; H16 -0.47 2.15 2.86; H17 -0.41 2.53 1.12; Rh(s) -1.55 0.28 0.04; Rh(s) 0.55 -1.50 0.07; Rh(s) 1.95 0.29 -1.20; Rh(s) 2.20 2.84 -0.54; Rh(s) 4.44 1.11 -0.68; Rh(s) 4.77 3.64 0.08; Rh(s) 2.55 5.35 0.08"}, "run_times": ["a search for a fragment's poses with the learned potential PET-MAD (89 atoms): 725 s on 16 vCPUs (AMD EPYC).", "relaxations with a learned potential, and not DFT (89 atoms): 29 s on one shared H100.", "rev-vdW-DF2 relaxation of a slab, 6 runs (72 to 89 atoms): 34 to 378 s each on 16 vCPUs (AMD EPYC, Intel Xeon).", "rev-vdW-DF2 single point on a slab, with a search for lower electronic states, 3 runs (72 to 89 atoms): 25 to 420 s each on 16 vCPUs (AMD EPYC).", "r²SCAN+rVV10 single point on a slab, with a search for lower electronic states, 2 runs (72 to 89 atoms): 122 to 696 s each on 16 vCPUs (AMD EPYC, Intel Xeon).", "optB88-vdW single point on a slab, with a search for lower electronic states, 2 runs (72 to 89 atoms): 38 to 60 s each on 16 vCPUs (AMD EPYC).", "RPBE single point on a slab, with a search for lower electronic states, 2 runs (72 to 89 atoms): 29 to 71 s each on 16 vCPUs (AMD EPYC, Intel Xeon).", "rev-vdW-DF2 force constants of an adsorbate by finite differences in the DFT code, 3 runs (89 atoms): 635 to 1,087 s each on 16 vCPUs (AMD EPYC, Intel Xeon)."]}